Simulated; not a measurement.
{"formula": "La3Ga8", "space_group": "Immm", "property": "plasma frequency and Fermi velocity", "method": {"name": "r²SCAN", "program": "The DFT code and BoltzTraP2 26.3.1", "known_error": "In our tests on 28 metals, its plasma frequencies missed the measured ones by 13% in the median and were mostly too high, most of all in the magnets Fe and FeSn, at 1.7 and 2.6 times the measured."}, "notes": ["BoltzTraP2 interpolated the bands from 7255 irreducible k-points. The sums over the Fermi surface are at 300 K, without spin–orbit coupling. The plasma frequency is Drude's, unscreened. All electrons are taken to have one mean free path λ, which isn't calculated. Correlations that make electrons heavier are left out."], "structure": {"cell": {"a": 4.309, "b": 4.474, "c": 25.236}, "sites": [["La", "2a", 0, 0, 0], ["La", "4j", 0.5, 0, 0.147], ["Ga", "4i", 0, 0, 0.2486], ["Ga", "4i", 0, 0, 0.4511], ["Ga", "4j", 0.5, 0, 0.3059], ["Ga", "4j", 0.5, 0, 0.4039]], "relaxed_in": "r²SCAN", "starting_structure": "a calculated one, made by putting other elements into a structure from the Materials Project or the Crystallography Open Database and relaxing it with the learned potential PET-OMat"}, "values": {"plasma_frequency_eV": 2.82, "rms_fermi_velocity_1e5_m_per_s": 4.91, "resistivity_times_mean_free_path_1e-16_ohm_m2": 32.2, "lowest_plasma_frequency_eV": 2.5, "highest_plasma_frequency_eV": 3.35, "resistivity_times_mean_free_path_along_best_axis_1e-16_ohm_m2": 23.5, "resistivity_times_mean_free_path_along_worst_axis_1e-16_ohm_m2": 41.7}, "ground_state": {"method": "r²SCAN", "program": "dft", "energy_above_hull_meV_per_atom": 0, "magnetic_order": "none"}, "notes_on_the_results": {"notes": ["The plasma frequency is 3.35 eV along a, 2.51 along c and 2.50 along b, with a root mean square of 2.82. On their own k-mesh, these sums have 0.28 states per eV and atom at the Fermi level.", "The resistivity times λ is 23.5 × 10⁻¹⁶ Ω m² along a, 37.7 along c and 41.7 along b, with a harmonic mean of 32.2."]}, "run_times": {"this_property": ["r²SCAN single point with band energies, 14 runs (11 atoms, 200 k-points): from 12 s (bands at 67 k-points) to 93 s (bands at 2,418 k-points) on 16 vCPUs (AMD EPYC), summing to 9.2 min.", "BoltzTraP2, band interpolation and Boltzmann transport, 5 runs (11 atoms, 6 bands): from 4 s (67 irreducible k-points) to 46 s (2,568 irreducible k-points) on 4 vCPUs (AMD EPYC), summing to 69 s.", "BoltzTraP2, band interpolation and Boltzmann transport (11 atoms, 6 bands, 7,255 irreducible k-points): 2.8 min on 32 vCPUs (AMD EPYC).", "Together these used 4.0 vCPU-hours."]}}